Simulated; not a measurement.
{"material": "amorphous Fe₉₀Nb₅Ta₅", "nominal_atomic_percent": {"Fe": 90.0, "Nb": 5.0, "Ta": 5.0}, "how_its_cells_were_made": "The learned potential PET-OMat-S 1.0 cooled 4 melts of about 100 atoms (starting temperature 1500 to 1600 K) at 36 to 110 K/ps, with its pressure corrected to DFT's, to 45% of their starting temperature, and then to 300 K in a few ps. VASP, in r²SCAN at one k-point, with collinear spin from a ferromagnetic start, then relaxed each glass's atoms and volume at 0 K. So fast a quench leaves more disorder than a real glass has, and the composition may really crystallise or unmix.", "cell": "Number 4 of 4. One cell's values scatter about the glass's.", "atoms_in_the_cell": {"Fe": 90, "Nb": 5, "Ta": 5}, "structure": {"method": "A learned potential's quench, relaxed in r²SCAN by VASP.", "cubic_cell_side_angstrom": 10.81, "positions_angstrom": {"Fe": [[0.58, 0.33, 0.59], [6.91, 2.24, 6.07], [2.08, 10.42, 2.66], [1.71, 0.79, 4.69], [9.26, 6.42, 4.54], [7.68, 10.27, 5.43], [6.96, 4.5, 7.32], [1.22, 1.88, 2.49], [0.78, 2.68, 0.15], [2.63, 5.92, 4.05], [5.57, 6.62, 6.41], [2.54, 7.22, 10.7], [3.88, 5.91, 1.83], [3.0, 8.08, 2.74], [5.05, 10.33, 10.44], [4.62, 5.1, 8.11], [6.21, 4.95, 2.11], [8.46, 5.15, 0.84], [2.93, 3.39, 7.34], [2.9, 10.12, 6.87], [8.37, 6.37, 6.83], [9.33, 8.14, 8.28], [2.24, 5.64, 8.77], [7.66, 2.25, 8.53], [10.12, 9.84, 9.73], [4.87, 4.15, 5.9], [9.24, 4.01, 8.13], [3.15, 7.88, 5.53], [7.45, 6.87, 2.67], [0.39, 4.96, 3.97], [6.05, 8.99, 3.55], [6.9, 5.14, 4.81], [9.61, 8.55, 5.96], [2.37, 3.9, 2.47], [10.71, 2.54, 4.39], [3.63, 10.0, 4.42], [3.77, 0.94, 8.53], [6.25, 2.76, 3.54], [10.06, 0.14, 5.31], [10.54, 0.06, 3.02], [5.01, 6.73, 3.98], [2.93, 9.48, 0.71], [5.28, 9.19, 5.92], [5.72, 1.21, 1.61], [5.84, 0.52, 4.31], [6.44, 6.62, 8.7], [9.52, 1.88, 1.72], [10.78, 4.1, 1.77], [8.63, 10.64, 7.74], [8.98, 7.71, 0.44], [5.34, 2.76, 7.89], [2.38, 3.28, 4.84], [4.82, 8.03, 0.75], [0.67, 4.13, 6.39], [2.9, 5.71, 6.43], [1.17, 9.3, 5.19], [3.63, 3.35, 9.61], [5.54, 1.91, 10.09], [7.63, 0.23, 2.69], [8.42, 1.74, 4.28], [10.03, 1.45, 9.11], [0.62, 6.64, 5.78], [10.79, 5.37, 10.45], [1.23, 1.69, 6.77], [1.43, 6.16, 1.84], [9.24, 3.31, 10.44], [8.61, 6.0, 9.43], [4.55, 10.16, 2.18], [4.5, 5.7, 10.38], [3.74, 1.66, 3.22], [2.31, 4.64, 0.22], [1.54, 7.94, 7.57], [7.22, 2.93, 1.07], [0.26, 10.27, 7.44], [4.62, 3.46, 1.19], [6.91, 9.19, 1.34], [9.17, 10.11, 1.04], [1.57, 1.34, 9.13], [9.15, 4.27, 5.69], [0.77, 3.56, 8.73], [0.31, 7.58, 9.7], [9.9, 6.44, 2.21], [7.28, 7.71, 5.05], [9.51, 2.05, 6.7], [4.43, 4.23, 3.62], [0.64, 7.62, 3.65], [10.7, 5.96, 7.94], [6.69, 6.63, 0.32], [7.15, 8.57, 7.24], [6.51, 4.25, 9.87]], "Nb": [[7.19, 8.88, 9.71], [7.71, 0.68, 10.56], [2.04, 9.77, 9.45], [3.14, 1.32, 0.59], [4.29, 8.0, 8.36]], "Ta": [[9.0, 8.83, 3.33], [4.11, 1.49, 5.9], [6.03, 0.12, 7.87], [8.65, 4.16, 3.16], [0.54, 8.63, 1.25]]}}, "density": {"method": "The volume that VASP's r²SCAN gave after the learned potential's quench.", "known_error": "Against 31 measured amorphous metals it was 3% high on average, and its root-mean-square error in a change was 9%.", "g_per_cm3": 8.41}}